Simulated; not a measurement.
{"formula": "Cs2LiPuBr6", "space_group": "P-3m1", "property": "magnetic ground state among collinear orders", "method": {"name": "r²SCAN+rVV10", "program": "dft", "known_error": "On compounds of Ce, Yb and the actinides in our tests, it told rightly whether a magnet has a net moment or is an antiferromagnet in 29 of 41, and gave moments to 30 of 43 that have no magnetic order."}, "notes": ["The moments are spins alone, and a site's is that within a sphere whose radius is about 0.4 of its atom's shortest bond.", "The values with spin–orbit coupling rest on a further run, with no atom moved and the spins started along c. All the others leave it out. A small change in an actinide's spin doesn't show that the coupling matters little.", "A partly filled 5f shell has several states in r²SCAN, and a calculation can end in one that is up to 0.1 eV per atom above the lowest, with another gap and another ranking of the magnetic orders.", "The moments on plutonium are the spins alone, without the orbital moment, which opposes the spin and is usually as large or larger. The real moments on plutonium, and their order, may be quite different, or they may vanish. With five 5f electrons plutonium's real moment is about 1 μB at most, and with six it is zero, so a larger spin here doesn't mean a larger real moment.", "r²SCAN puts the filled 5f levels of plutonium too high and the empty ones too low, so the real gap may be much wider than r²SCAN's, as it was by 1.5 to 2 eV in our tests of three dioxides.", "With spin–orbit coupling a gap in r²SCAN+rVV10 is usually too narrow, so it needn't be nearer the real one than the gap without."], "caution": "Some of these results are doubtful; see the notes after them.", "structure": {"cell": {"a": 7.679, "c": 6.735}, "sites": [["Cs", "2d", "1/3", "2/3", 0.2382], ["Li", "1a", 0, 0, 0], ["Pu", "1b", 0, 0, 0.5], ["Br", "6i", 0.168, 0.832, 0.7618]], "relaxed_in": "r²SCAN+rVV10", "starting_structure": "a calculated one from the Alexandria database"}, "values": {"magnetic_order": "antiferromagnetic", "kind_of_order_is_decided_in_this_method": true, "net_moment_μB_per_formula_unit": 0.0, "site_moments_μB": {"Pu": [4.78, -4.78]}, "with_spin_orbit": {"sizes_of_spin_moments_μB": {"Pu": 4.61}}, "without_it_on_the_same_k_points": {"sizes_of_spin_moments_μB": {"Pu": 4.78}}}, "ground_state": {"method": "r²SCAN+rVV10", "program": "dft", "energy_above_hull_meV_per_atom": 11}, "notes_on_the_results": {"notes": ["By their coarse meshes of k-points, the list's energies can be several meV off.", "The crystal lies 11 meV per atom above another structure of this formula, one built by analogy with a form of Cs₂LiCeBr₆, in space group Fm-3m.", "Spins are opposed in all of the Pu–Pu pairs at 6.73 Å and in 2/3 at 7.68 Å. The spins form alternating (011) layers, 4.7 Å apart. With its spins parallel, the net moment is 5.00 μB per formula unit, which counts the spin outside the spheres too.", "This is the lowest state found from four collinear starts. The list's distances and energies, per Pu, are from rougher runs with fewer k-points, on the structure relaxed from parallel spins. With the two compared states relaxed and with the full k-points, this state lies 14.5 meV per Pu below parallel spins."]}}